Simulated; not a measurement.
{"formula": "InSnTe", "space_group": "R-3m", "property": "band gap", "method": {"name": "HSE06, without phonons or spin–orbit coupling, but for the values that name the coupling", "program": "dft"}, "notes": ["The change that spin–orbit coupling makes to the gap is from HSE06 made self-consistent with it.", "In our tests on 16 gaps under 4 eV, HSE06 with the coupling was 0.2 eV narrower than measured on average, and it can be 1 eV narrower in an ionic crystal.", "Coordinates of k are in the reciprocal axes of the conventional cell."], "caution": "Some of these results are doubtful; see the notes after them.", "values": {"band_gap_eV": 0.33, "gap_type": "direct", "valence_top_at": "zone-boundary point k = (0, 0, 1.5)", "conduction_bottom_at": "zone-boundary point k = (0, 0, 1.5)", "least_direct_gap_eV": 0.33, "band_gap_with_spin_orbit_eV": 0.2, "least_direct_gap_with_spin_orbit_eV": 0.2}, "structure": {"cell": {"a": 4.45, "c": 37.613}, "sites": [["In", "6c", 0, 0, 0.2454], ["Sn", "6c", 0, 0, 0.3197], ["Te", "6c", 0, 0, 0.1224]], "relaxed_in": "r²SCAN+rVV10", "starting_structure": "a calculated one, made by putting other elements into a structure from the Materials Project or the Crystallography Open Database and relaxing it with the learned potential PET-OMat"}, "ground_state": {"method": "r²SCAN+rVV10", "program": "dft", "energy_above_hull_meV_per_atom": 16, "band_gap_eV": 0.09, "band_gap_with_spin_orbit_eV": 0.0, "magnetic_order": "none"}, "notes_on_the_results": {"notes": ["In so narrow a gap the coupling may have inverted the bands, which this calculation doesn't check."], "on_the_method": {"known_error": "In our tests on 27 semiconductors to which it gave under 1 eV, HSE06 missed the measured gap by 0.2 eV on average."}}, "run_times": {"this_property": ["HSE06 single point with band energies, 3 runs (6 atoms, 100 k-points): from 18 s (bands at 2 k-points) to 30 s (bands at 3 k-points) on 16 vCPUs (AMD EPYC), summing to 66 s.", "HSE06+SOC single point with band energies, 4 runs (6 atoms, 100 k-points): from 1.9 min (bands at 3 k-points) to 4.4 min (bands at 1 k-point) on 32 vCPUs, summing to 11 min.", "Together these used 5.9 vCPU-hours."]}}